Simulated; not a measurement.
{"fragment": "Al(N(CH3)2)3", "formula": "AlC6H18N3", "covered_by": "(Cp)*, 5 in the cell, or 3.0 a nm²", "abbreviations": {"Cp": "cyclopentadienyl, C5H5"}, "face": "NiAl(110)", "about": "Part of a network of reactions for the thermal atomic layer deposition of NiAl on itself. The slab was cut from the crystal at rev-vdW-DF2's lattice (a = 2.881 Å), and is 6.2 Å thick, with its lowest 50% of atoms held and Al and Ni outermost. In rev-vdW-DF2 it had the lowest surface energy of 8 endings of 5 low-index faces that aren't polar, each in its smallest cell, at chemical potentials midway between those of the film's equilibria with its two neighbouring solids. In rev-vdW-DF2's tests of this slab with Cl, CO and an adatom, a finer k-mesh than the energies' moved an energy of adsorption by up to 0.02 eV (1.2%), a wider cell (where the site was the same) by 0.01 eV (1.1%), and more held layers by 0.04 eV (2.9%), where the percentages are of those energies' mean size.", "method": "Plane-wave PAW DFT in our DFT code. rev-vdW-DF2 made the structures and vibrations, from starts that learned potentials proposed, and r²SCAN+rVV10, optB88-vdW and RPBE are single points on those structures. optB88-vdW is close kin to rev-vdW-DF2, so their agreement shows little. RPBE has no dispersion, so it binds large fragments too weakly, to the slab and to each other. A star marks what is adsorbed. Energies are electronic, with no zero-point energy unless they say so. PET-MAD ran with D3 dispersion. The slab is Al56Ni56, with its lowest 56 atoms held, in a cell of 1.64 nm² by 27.5 Å, with a dipole correction. Its k-mesh is 2×2 shifted for structures and 3×3 for energies, which are extrapolated from a Gaussian smearing of 0.2 eV. Each energy had a search for lower electronic states. rev-vdW-DF2's also tested for a magnet, and the other methods have spin only where it found one. In a bond or a structure the slab's atoms are marked (s) and the layer's (l), and z is from the slab's highest atom under the layer alone. Atoms count as bonded within 1.22 times the sum of their covalent radii plus 0.1 Å, and hollows of different stacking aren't told apart. Wavenumbers are with the slab held still, so by the reduced mass the stretch of a bond to one of its atoms is too low, by up to about half where that atom is much the lighter. The layer is held still too, so the stretch of a heavy atom's bond to one of its light atoms can be several times too low. The layer's copies are spectators, and whatever the equation names is added to them. Every structure has that same count, which stay whole on the slab but are arranged anew, and its energy is taken against the layer alone, as its own search arranged it, which needn't be the lowest way. What is added can squeeze the spectators into the rest of a small cell, which can cost more than on a wide face at this coverage. Only a metal atom that is added, bare or in a complex, may bond to spectators, and not if one of its ligands is their like. Any other bond to one counts as another species, and so as another step. Whether such a layer would form, or last at a process's temperature, isn't tested here.", "the_layer_alone_in_rev-vdW-DF2": {"copies_by_their_bonds": {"C to 1 Al; C to 1 Al and 1 Ni (×2); C to 1 Ni (×2)": 1, "C to 1 Al; C to 1 Al and 1 Ni; C to 1 Ni (×3)": 1, "C to 1 Ni": 1, "C to 1 Al (×2); C to 1 Ni": 1, "C to 1 Al; C to 1 Ni": 1}}, "known_errors": ["Against 9 binding energies of H, O and small molecules on Ru, Rh and Ir, derived from measurements, the mean absolute error was 0.33 eV (29% of the mean size) in rev-vdW-DF2, 0.49 (43%) in r²SCAN+rVV10, 0.33 (29%) in optB88-vdW and 0.29 (25%) in RPBE. In rev-vdW-DF2, all of them were too strong. RPBE's error is mostly that of NH₃ and two alkanes, which it binds too weakly or not at all. In rev-vdW-DF2, 7 differences between them of over 0.2 eV (0.61 on average) were 25% off, and 100% had the right sign. So rev-vdW-DF2 missed our pass mark (0.2 eV and 25%, with differences under 50% off and 85% right in sign). Trends between faces are barely tested. No measured case had a halogen, a precursor or a large ligand, or was on Mo or a compound.", "In all 26 whole reactions that were checked against tabulated enthalpies (of metal halides, carbonyls and RuO₄), all four methods put the way from the gaseous precursor to the film too far uphill, by a mean 1.6 to 1.9 eV a molecule (47% to 57% of the mean size). Their spread doesn't show this error, and how it's shared among the steps is unknown.", "That check is of clean faces. Among spectators only two values were checked, water's binding among O on Ru and CO's barrier to burning among O on Rh (with 0.44 of a layer, against the measured 0.5), and the mean absolute error was 0.18 eV (20% of the mean size) in rev-vdW-DF2, 0.33 (37%) in r²SCAN+rVV10, 0.18 (21%) in optB88-vdW and 0.27 (30%) in RPBE. These are too few for a pass.", "A lower arrangement may exist. A fragment that is no step's reactant has seldom had such a start.", "Of 161 random states and tops on covered faces, a search twice as long from another seed found one lower by over 0.1 eV for 29 (18%), by 1.12 eV at most, and only a higher one for 25. It found one for 1 of the 2 that had none.", "In 14 random cases with no spin in the narrower cells, VASP's r²SCAN+rVV10 gave the saddles' heights over their two ends within 0.008 eV of this program's on average (1.0% of their mean size), and 0.04 eV at worst."], "search": "The learned potential PET-MAD relaxed 56 starts, and then 72 changes to the lowest. The starts brought the free molecule down onto the layer or into a hole in it, or took its poses from the clean face, so a lower form may lie behind a barrier. Some were set aside, as a spectator rose out of contact with the slab (24 starts). Another learned potential relaxed the lowest again. DFT relaxed 4 of the proposed structures.", "reaction": "Al(N(CH3)2)3(g) → Al(N(CH3)2)3*", "its_energy_eV": {"covered": {"rev-vdW-DF2": -0.82, "r²SCAN+rVV10": -0.9, "optB88-vdW": -1.07, "RPBE": 0.52, "range": "1.59 eV, 192% of their mean size (0.25 eV without RPBE)", "signs": "differ, but only by RPBE's"}, "clean": {"rev-vdW-DF2": -2.57, "r²SCAN+rVV10": -2.76, "optB88-vdW": -2.69, "RPBE": -0.75}}, "rise_from_the_clean_face_eV": {"rev-vdW-DF2": 1.75, "r²SCAN+rVV10": 1.86, "optB88-vdW": 1.62, "RPBE": 1.27, "range": "0.59 eV, 36% of their mean size (0.24 eV without RPBE)", "signs": "agree"}, "in_rev-vdW-DF2": {"bonded": "it lies clear of the slab", "bonded_on_the_clean_face": "Al to 2 Al and 1 Ni; N to 1 Al (×2)", "bonds_to_the_slab_Å": "none, and the nearest contact is 3.77 Å", "own_bonds_Å": {"Al1–N6": 1.81, "C2–N6": 1.45, "N6–C7": 1.45, "Al1–N15": 1.81, "C11–N15": 1.45, "N15–C16": 1.45, "Al1–N24": 1.8, "C20–N24": 1.45, "N24–C25": 1.45}, "bader_charge_e": 0.03, "bader_charges_e": {"Al1": 2.4, "C2": 0.36, "N6": -1.39, "C7": 0.36, "C11": 0.35, "N15": -1.4, "C16": 0.35, "C20": 0.36, "N24": -1.4, "C25": 0.36}, "work_function_eV": {"the_layer_alone": 3.87, "with_it": 4.04}, "wavenumbers_cm-1": "24 36 43 51 57 68 102 107 116 122 133 155 176 195 198 234 250 254 259 261 274 306 308 315 318 393 399 523 663 672 978 979 984 1055 1056 1057 1080 1081 1083 1124 1125 1126 1155 1163 1165 1250 1256 1259 1389 1394 1395 1415 1416 1417 1419 1419 1423 1434 1438 1440 1448 1449 1450 1466 1467 1469 2796 2805 2808 2814 2817 2835 2842 2853 2866 2871 2873 2879 2974 3001 3001 3002 3007 3011", "to_the_nearest_spectators_Å": ["H19–H(l) 2.11", "H17–H(l) 2.31", "Al1–C(l) 2.68"], "structure_Å": "Al1 0.00 0.00 5.08; C2 1.20 -2.62 5.08; H3 1.98 -2.08 4.52; H4 1.71 -3.21 5.87; H5 0.73 -3.36 4.39; N6 0.23 -1.70 5.64; C7 -0.76 -2.40 6.44; H8 -1.36 -3.13 5.84; H9 -1.46 -1.69 6.91; H10 -0.28 -2.98 7.25; C11 2.80 0.61 5.36; H12 3.20 1.36 6.08; H13 3.55 0.50 4.55; H14 2.74 -0.35 5.90; N15 1.49 1.00 4.86; C16 1.52 2.32 4.28; H17 2.19 2.39 3.39; H18 1.88 3.09 5.00; H19 0.52 2.63 3.95; C20 -1.67 2.26 5.71; H21 -0.68 2.70 5.88; H22 -2.17 2.83 4.90; H23 -2.26 2.42 6.63; N24 -1.56 0.84 5.40; C25 -2.87 0.23 5.32; H26 -3.52 0.71 4.55; H27 -2.80 -0.84 5.07; H28 -3.41 0.31 6.29; H(l) -0.05 3.88 2.35; H(l) 2.00 0.42 2.20; C(l) -0.20 -0.93 2.57"}, "notes": ["Al(N(CH3)2)3* is bound differently on the clean face (Al to 2 Al and 1 Ni; N to 1 Al (×2)), so the two faces' values are of unlike states."], "run_times": ["a search for a fragment's layers with the learned potential PET-MAD (212 atoms): 7,617 s on 16 vCPUs (AMD EPYC).", "anneals by molecular dynamics, and relaxations with a learned potential, and not DFT (162 atoms): 103 s on one shared H100.", "relaxations with a learned potential, and not DFT, 2 runs (162 to 190 atoms): 2 s each on one shared H100.", "rev-vdW-DF2 relaxation of a slab in our DFT code, 8 runs (162 to 190 atoms): 268 to 1,492 s each on 16 vCPUs (AMD EPYC, Intel Xeon).", "rev-vdW-DF2 single point on a slab in our DFT code, with a search for lower electronic states, 5 runs (162 to 190 atoms): 44 to 2,680 s each on 16 vCPUs (AMD EPYC, Intel Xeon).", "a search for a fragment's poses with the learned potential PET-MAD (140 atoms): 2,565 s on 16 vCPUs (AMD EPYC).", "a search for a fragment's poses among spectators with the learned potential PET-MAD (190 atoms): 4,024 s on 16 vCPUs (AMD EPYC).", "r²SCAN+rVV10 single point on a slab in our DFT code, with a search for lower electronic states, 3 runs (162 to 190 atoms): 348 to 712 s each on 16 vCPUs (AMD EPYC, Intel Xeon).", "optB88-vdW single point on a slab in our DFT code, with a search for lower electronic states, 3 runs (162 to 190 atoms): 104 to 157 s each on 16 vCPUs (AMD EPYC, Intel Xeon).", "RPBE single point on a slab in our DFT code, with a search for lower electronic states, 3 runs (162 to 190 atoms): 85 to 245 s each on 16 vCPUs (AMD EPYC, Intel Xeon).", "rev-vdW-DF2 force constants of an adsorbate by finite differences in our DFT code, 5 runs (190 atoms): 925 to 3,435 s each on 16 vCPUs (AMD EPYC, Intel Xeon).", "rev-vdW-DF2 relaxation with a molecule's height held in our DFT code, with the learned potential PET-MAD choosing the steps, 2 runs (190 atoms): 363 to 586 s each on 16 vCPUs (AMD EPYC)."]}